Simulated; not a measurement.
{"formula": "Mg8IrAu2", "space_group": "C2/m", "property": "surface energy and work function", "of": {"face": "(2 0 -1)", "termination": "Mg, with Au at 0.50 Å beneath it as cut"}, "method": {"name": "r²SCAN on a slab", "program": "dft", "known_error": "In our r²SCAN tests, work functions were 0.2 eV too low on average and up to 0.7 (37 faces of 16 crystals), and five elements' mean surface energies within 21% of measurement; compounds' are untested."}, "notes": ["The surface stress is rough: in our test on one face of a metal, it went from 0.8 to 1.9 N/m with the mesh and the thickness.", "The cut breaks 19.5 Mg–Mg (3.01 to 3.57 Å) and 16.8 Mg–Au (2.78 to 2.90 Å) bonds per nm², for the two new faces together.", "The slab is bare and stoichiometric. A learned potential (PET-OMat) chose its cut and starting positions, from which r²SCAN relaxed it. A reconstruction may have been missed, and no other thickness was tried.", "The values leave out spin–orbit coupling."], "values": {"surface_energy_J_per_m2": 0.86, "work_function_eV": 3.42, "tensile_surface_stress_averaged_over_directions_N_per_m": -0.1, "outer_atoms_move_out_from_slab_middle_A": {"Mg": -0.03}}, "structure": {"cell": {"a": 15.081, "b": 4.553, "c": 6.569, "beta": 112.65}, "sites": [["Mg", "4i", 0.1056, 0, 0.4304], ["Mg", "4i", 0.1622, 0, 0.9285], ["Mg", "4i", 0.3188, 0, 0.7502], ["Mg", "4i", 0.4778, 0, 0.2127], ["Ir", "2a", 0, 0, 0], ["Au", "4i", 0.3175, 0, 0.3243]], "relaxed_in": "r²SCAN", "starting_structure": "a calculated one from the Alexandria database", "slab": {"atoms": 22, "thickness_A": 11.6, "surface_cell": {"a": 4.55, "b": 8.19, "gamma": 73.9}}}, "ground_state": {"method": "r²SCAN", "program": "dft", "energy_above_hull_meV_per_atom": 28, "magnetic_order": "none"}, "run_times": {"this_property": ["The learned potential PET-OMat, first guess at the structure, which DFT may not use (11 atoms): 9 s on 4 vCPUs (AMD EPYC).", "The learned potential PET-OMat, screening and relaxations of candidate slabs, 4 runs (at most 112 atoms): from 50 s (1 face) to 8.3 min (15 faces) on 16 vCPUs (AMD EPYC), summing to 14 min.", "r²SCAN relaxation in a fixed cell, 3 runs (cell with vacuum): from 58 s (22 atoms, 64 k-points, 5 steps) to 94 s (55 atoms, 18 k-points, 4 steps) on 16 vCPUs (Intel Xeon), summing to 3.9 min.", "r²SCAN single point, 6 runs: from 36 s (11 atoms, 1,008 k-points) to 2.1 min (55 atoms, 36 k-points, cell with vacuum) on 16 vCPUs (Intel Xeon), summing to 7.5 min.", "Together these used 6.9 vCPU-hours.", "These runs were for 3 cuts of its faces together."]}}